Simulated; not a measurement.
{"formula": "ZnP4O11", "space_group": "P-1", "property": "refractive index and optical absorption", "method": {"name": "r²SCAN by independent particles, moved to HSE06's gap, without excitons, local fields, phonons or spin–orbit coupling", "program": "dft", "known_error": "In our tests on 54 crystals with direct gaps over 1.2 eV, it missed the refractive index measured below the gap by 3% on average, while Abbe numbers were about a quarter too high, and absorption near the edge was often only half the measured."}, "notes": ["The onsets share the error of HSE06's gap. In our tests on 19 crystals other than halides to which it gave over 6 eV, HSE06 missed the measured gap, mostly an edge of absorption, by 0.65 eV on average, and was usually too narrow.", "The remaining notes are on the crystal's structure and ground state.", "The gap in r²SCAN is typically 20 to 30% too narrow, by our tests."], "values": {"refractive_index_at_long_wavelengths": 1.59, "electronic_permittivity": 2.53, "refractive_index_at_589_nm": 1.6, "refractive_index_at_589_nm_by_polarisation": {"at 33° from b": 1.59, "at 24° from c": 1.6, "at 59° from a": 1.61}, "birefringence_at_long_wavelengths": 0.016, "birefringence_at_589_nm": 0.017, "abbe_number": 81, "onset_of_direct_absorption_at_1_per_μm_eV": 7.87, "onset_above_band_gap_eV": 0.97, "onset_of_direct_absorption_at_10_per_μm_eV": 8.94, "direct_absorption_at_589_nm_per_μm": 0, "efficiency_of_an_ideal_solar_cell_0.5_μm_thick_by_direct_absorption_percent": 0.0}, "structure": {"cell": {"a": 9.141, "b": 9.206, "c": 10.617, "alpha": 109.11, "beta": 108.18, "gamma": 90.89}, "sites": [["Zn", "2i", 0.2275, 0.2717, 0.0026], ["Zn", "2i", 0.2551, 0.7827, 0.5209], ["P", "2i", 0.091, 0.4504, 0.2538], ["P", "2i", 0.0957, 0.2282, 0.4102], ["P", "2i", 0.0945, 0.9025, 0.2581], ["P", "2i", 0.2387, 0.5752, 0.8864], ["P", "2i", 0.2626, 0.915, 0.0561], ["P", "2i", 0.4136, 0.1104, 0.7871], ["P", "2i", 0.4332, 0.2482, 0.5728], ["P", "2i", 0.4436, 0.5887, 0.7251], ["O", "2i", 0.032, 0.7577, 0.5341], ["O", "2i", 0.0579, 0.1942, 0.8096], ["O", "2i", 0.0779, 0.0841, 0.2746], ["O", "2i", 0.0801, 0.3387, 0.1131], ["O", "2i", 0.0873, 0.5252, 0.7523], ["O", "2i", 0.1397, 0.3671, 0.371], ["O", "2i", 0.1842, 0.8582, 0.1446], ["O", "2i", 0.1901, 0.6011, 0.322], ["O", "2i", 0.1937, 0.033, 1.0011], ["O", "2i", 0.2028, 0.9101, 0.3968], ["O", "2i", 0.2424, 0.5133, 0.9975], ["O", "2i", 0.25, 0.2272, 0.531], ["O", "2i", 0.2614, 0.7594, 0.9334], ["O", "2i", 0.2904, 0.9825, 0.6898], ["O", "2i", 0.3176, 0.643, 0.6324], ["O", "2i", 0.3703, 0.5262, 0.8222], ["O", "2i", 0.3899, 0.2361, 0.9053], ["O", "2i", 0.4059, 0.3147, 0.1881], ["O", "2i", 0.437, 0.9678, 0.1491], ["O", "2i", 0.4816, 0.4268, 0.6314], ["O", "2i", 0.4866, 0.1936, 0.7021], ["O", "2i", 0.4963, 0.1735, 0.4602]], "relaxed_in": "r²SCAN", "starting_structure": "a calculated one from the Materials Project"}, "ground_state": {"method": "r²SCAN", "program": "dft", "energy_above_hull_meV_per_atom": 0, "magnetic_order": "none"}, "notes_on_the_results": {"notes": ["Every transition is moved up by 1.38 eV, which makes the least direct gap 6.91 eV, as in HSE06. That is also its band gap, to within 0.02 eV.", "The transition across r²SCAN's least direct gap, at Γ, is forbidden or nearly so: its Kane energy 2|p|²/m is under 0.01 eV. The first transition at that point whose mean Kane energy is 1 eV or more lies 2.59 eV higher.", "Direct absorption that is under 1 per μm, but can still matter in a thick piece, begins at the least direct gap of 6.91 eV.", "Some polarisation reaches 1 per μm at 7.59 eV, and at 8.08 eV all of them do, a spread of 0.49 eV. The first polarisation lies at 57° from a and the last at 12° from c, 87° apart.", "Up to 14 eV, the mean ε₂, smoothed by 0.1 eV, has a peak of 3.2 at 11.3 eV."]}, "run_times": {"this_property": ["HSE06 single point with band energies (64 atoms, 8 k-points, bands at 5 k-points): 51 s on 32 vCPUs (AMD EPYC).", "r²SCAN single point with independent-particle optics (64 atoms, 3×3×3 k-mesh, 384 bands, k·p interpolation between the k-points): 82 s on 16 vCPUs (AMD EPYC).", "r²SCAN single point with independent-particle optics (64 atoms, 3×3×3 k-mesh, 1 k-point for the optics, 123 empty bands): 50 s on 16 vCPUs (AMD EPYC).", "Together these used 62 vCPU-minutes."]}}